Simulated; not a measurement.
{"formula": "Sb2Te3", "space_group": "R-3m", "property": "self-trapping of a carrier as a small polaron", "of": {"carrier": "hole"}, "method": {"name": "r²SCAN+rVV10 supercell at one k-point, searched from several distortions in PBEsol, with the carrier's self-interaction avoided by taking its energy from an orbital of the distorted, neutral cell and its forces from a run with a twentieth of it", "program": "VASP 6.6.1, with our DFT code for the permittivities", "known_error": "In 34 cases in oxides and halides, of which only three were free holes, it agreed with measurement on whether a carrier traps itself."}, "notes": ["A starting distortion around a single atom was calculated for Te and Sb.", "The values leave out spin–orbit coupling.", "The remaining notes are on the crystal's structure and ground state.", "The ground state's two gaps alone don't show whether spin–orbit coupling has inverted the bands.", "Without spin–orbit coupling, a narrow gap in r²SCAN+rVV10 of a compound of Sb, Te, Hg or Tl can be too wide as well as too narrow.", "With spin–orbit coupling a gap in r²SCAN+rVV10 is usually too narrow, unless the bands are inverted, so it needn't be nearer the real one than the gap without."], "caution": "The crystal's structure or ground state is in some doubt; see the notes after the results.", "values": {"trapping_energy_eV": 0.0}, "structure": {"cell": {"a": 4.284, "c": 30.999}, "sites": [["Sb", "6c", 0, 0, 0.3971], ["Te", "3a", 0, 0, 0], ["Te", "6c", 0, 0, 0.2148]], "relaxed_in": "r²SCAN+rVV10", "starting_structure": "a measured one from the Crystallography Open Database"}, "ground_state": {"method": "r²SCAN+rVV10", "program": "our DFT code", "energy_above_hull_meV_per_atom": 0, "magnetic_order": "none"}, "notes_on_the_results": {"notes": ["The supercell has 50 atoms, and its images lie 11.3 Å apart. In that cell, at one mean-value k-point, away from Γ, VASP relaxed five starting distortions with PBEsol, in which none bound the hole, and then the likeliest of them with r²SCAN+rVV10. In r²SCAN+rVV10, at that k-point, the undistorted cell's highest filled orbital is 70% on Te and 30% on Sb, counting only what lies within spheres about the atoms.", "No self-trapped hole was found. From the likeliest starting structure it spread too far to count as localised in both functionals, even when the forces that it exerts on the atoms were artificially increased. So the trapping energy is given as 0. A large polaron, wider than the cell, isn't ruled out.", "The remaining notes are on the crystal's structure and ground state.", "Learned potentials relaxed some other structures of this formula and put them higher, and DFT didn't calculate them, so one may still be lower."]}, "run_times": {"this_property": ["Our DFT code, r²SCAN single point, 2 runs (5 atoms): 3 s (64 k-points) and 5 s (338 k-points) on 4 vCPUs (AMD EPYC 9R45).", "Our DFT code, r²SCAN single point with band energies (5 atoms, 169 k-points, bands at 88 k-points): 3 s on 16 vCPUs (Intel Xeon).", "Our DFT code, r²SCAN single point with band energies, 3 runs (5 atoms, 169 k-points): from 4 s (bands at 22 k-points) to 5 s (bands at 23 k-points) on 4 vCPUs, summing to 13 s.", "Our DFT code, r²SCAN DFPT permittivity and Born charges with their ground state (5 atoms, 50 k-points): 73 s on 4 vCPUs (AMD EPYC).", "Our DFT code, r²SCAN DFPT Γ-point phonons with their ground state (5 atoms, 50 k-points): 2.5 min on 4 vCPUs (AMD EPYC)."]}}